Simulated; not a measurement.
{"formula": "ZnBeTe2", "space_group": "Pmn2_1", "property": "point defect", "of": {"defect": "Be on Zn's site"}, "method": {"name": "HSE06 supercell at one k-point, with the atoms held where r²SCAN+rVV10 left them after a search in PBEsol, and corrected for its size", "program": "VASP 6.6.1, with our DFT code for the band gap and the permittivities, and pydefect 0.10.1 for the correction"}, "notes": ["Charges from +2 to −2 were calculated, in a supercell of 48 atoms whose images lie 9.9 Å apart. There, at one mean-value k-point, away from Γ, VASP relaxed 15 defect structures with PBEsol, and then, with r²SCAN+rVV10, the best at each charge that the defect held. A relaxation stops, often at its first step in the second functional, once it is predicted to gain under 4 meV more in the first or 8 meV in the second, and that gain is counted. One that runs out of steps may have up to 50 meV left. The size correction (after Kumagai and Oba) uses a static permittivity of 9.0 to 9.3 by axis.", "An electron that might trap itself beside it wasn't sought. Only the nearest neighbours are listed, so longer bonds may be left out.", "The remaining notes are on the crystal's structure and ground state.", "The gap in r²SCAN+rVV10 is typically 20 to 30% too narrow, by our tests.", "With spin–orbit coupling a gap in r²SCAN+rVV10 is usually too narrow, so it needn't be nearer the real one than the gap without."], "caution": "Some of these results are doubtful; see the notes after them.", "structure": {"cell": {"a": 4.121, "b": 7.19, "c": 6.796}, "sites": [["Zn", "2a", 0, 0.0901, 0], ["Be", "2a", 0, 0.4222, 0.4972], ["Te", "2a", 0, 0.1013, 0.3837], ["Te", "2a", 0, 0.4316, 0.8623]], "relaxed_in": "r²SCAN+rVV10", "starting_structure": "a calculated one from the Alexandria database"}, "values": {"host_band_gap_eV": 2.57, "stable_charges": [0], "transition_levels": []}, "ground_state": {"method": "r²SCAN+rVV10", "program": "our DFT code", "energy_above_hull_meV_per_atom": 24, "magnetic_order": "none"}, "notes_on_the_results": {"notes": ["VASP then ran HSE06 on one of the defect's structures and on the perfect cell, with the atoms held. Those are the states that were stable in r²SCAN or might become so, and the hybrid hasn't tested any other charge. The valence-band top is the perfect cell's highest level, moved by r²SCAN's step from its k-point to the true top, and the gap of 2.6 eV is HSE06's by our DFT code. These values leave out spin–orbit coupling, which narrows the ground state's gap by 0.25 eV.", "The defect is neutral at every Fermi level, with no level found in the gap. No positive state was found to be stable in the gap. No negative state was found to be stable in the gap.", "Counting from the valence-band top, the study from r²SCAN+rVV10's energies, in the same gap, has no level in the gap.", "At a charge of 0, it has 4 Te at 2.45 to 2.49 Å, where Zn had 4 Te at 2.60 to 2.63 Å.", "HSE06 often makes so wide a gap too narrow, by a few tenths of an eV or, in the widest, by over 2 eV, so levels may lie further from one edge or both than is given, and one just inside the true gap may be missed."], "on_the_method": {"known_error": "This sort of defect wasn't checked systematically, but donors' levels deeper than 0.1 eV were 0.3 eV from measured ones on average, and anion vacancies' 0.5 eV."}}, "run_times": {"this_property": ["Our DFT code, r²SCAN single point, 2 runs (8 atoms): 4 s (54 k-points) and 10 s (180 k-points) on 4 vCPUs (AMD EPYC).", "Our DFT code, r²SCAN single point with band energies, 4 runs (8 atoms, 54 k-points): from 6 s (bands at 7 k-points) to 14 s (bands at 78 k-points) on 4 vCPUs (AMD EPYC), summing to 34 s.", "Our DFT code, HSE06 single point with band energies (8 atoms, 54 k-points, bands at 3 k-points): 48 s on 16 vCPUs (AMD EPYC).", "Our DFT code, r²SCAN single point with band energies (8 atoms, 108 k-points, bands at 4 k-points): 16 s on 4 vCPUs (AMD EPYC).", "Our DFT code, r²SCAN DFPT Γ-point phonons, permittivity and Born charges with their ground state (8 atoms, 72 k-points, further k-points of its own for the field's response): 38 s on 16 vCPUs (AMD EPYC).", "pydefect, finite-size charge corrections, 12 runs: 2 to 3 s each on 4 vCPUs (AMD EPYC), summing to 27 s.", "Its runs, timed or not, include those on the perfect crystal, and the semilocal search for the defect's structures."]}}